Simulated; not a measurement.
{"formula": "CaCo4O8", "space_group": "C2/m", "property": "orbital make-up of the electronic states", "method": {"name": "r²SCAN+U (U = 2.3 eV on Co), with Löwdin's projections of the states", "program": "our DFT code", "known_error": "In our tests on eleven compounds of Cr to Ni, VASP's U, which acts on other orbitals than our DFT code's, gave the d states 1 to 9 points more of the valence edge, in one made the lowest empty state another band's, and moved the d states' centre up by up to 0.4 eV and the anion's p down by up to 0.6 in the five where those were compared, while another choice of orbitals often changes a share by 10 to 60% of itself."}, "notes": ["Our DFT code projects the states on free atoms' orbitals, made orthogonal by Löwdin's method, and our own script averages over energy, so counts and shares are approximate.", "A shell's centre is the mean energy of the middle 80% of its filled states, over all its element's atoms, and its marks are the means around their 10% and 90% points. Its count includes its share of the bonds, so a formally empty shell has one too.", "What a shell has below the lowest energy that is counted, as in the 2s bands of N, O and F, is left out, so its count can be short.", "Energies are from the valence-band top, and states are counted down to −12 eV. A shell may have gaps between its marks, so its centre is a mean and needn't be a level. Weight in a distant band can pull a mark far out, and the centre too.", "The U lowers the filled states of the shell that it acts on and raises the empty ones, so these figures depend on its size.", "The shares of the highest filled and the lowest empty state are means over any states that are degenerate with them. Those within 0.3 eV can differ, since a flatter band nearby can outweigh that state.", "The rest of the states lies in shells that aren't named, such as most elements' outer s, or in no orbital, as between the atoms. Most metals' empty p shells aren't projected on, so their neighbours' counts and shares take in part of that weight.", "The empty d shell of Ca is projected on for the shares, and not for the counts.", "The d shell of Ca is wide enough to take in part of the neighbours' states, so its weight in the filled states can be too high.", "The remaining notes are on the crystal's structure and ground state.", "In our tests on oxides, the gap in r²SCAN with a U missed measured ones by 0.5 eV on average, and was about as often too wide as too narrow.", "r²SCAN+U can choose the wrong magnetic order, or give one to a crystal that really has none."], "caution": "The crystal's structure or ground state is in some doubt; see the notes after the results.", "values": {"filled_shells": {"Co 3d": {"electrons_per_atom": 7.1, "centre_eV": -2.61, "lower_mark_eV": -5.8, "upper_mark_eV": -0.7}, "O 2p": {"electrons_per_atom": 4.9, "centre_eV": -3.6, "lower_mark_eV": -6.3, "upper_mark_eV": -0.9}}, "shares_within_0.3_eV_of_the_valence_band_top_percent": {"Co 3d": 55, "O 2p": 42, "Ca 3d": 1, "the rest": 2}, "shares_within_0.3_eV_of_the_conduction_band_bottom_percent": {"Co 3d": 51, "O 2p": 47, "the rest": 2}, "shares_of_the_highest_filled_state_percent": {"O 2p": 49, "Co 3d": 49, "the rest": 2}, "shares_of_the_lowest_empty_state_percent": {"Co 3d": 57, "O 2p": 40, "the rest": 3}}, "structure": {"cell": {"a": 12.432, "b": 2.866, "c": 8.7, "beta": 129.83}, "sites": [["Ca", "2a", 0, 0, 0], ["Co", "4i", 0.1407, 0, 0.4676], ["Co", "4i", 0.3355, 0, 0.1786], ["O", "4i", 0.0456, 0, 0.7556], ["O", "4i", 0.299, 0, 0.9327], ["O", "4i", 0.3407, 0, 0.6614], ["O", "4i", 0.3701, 0, 0.4097]], "relaxed_in": "r²SCAN+U (U = 2.3 eV on Co)", "starting_structure": "a calculated one from the Materials Project"}, "ground_state": {"method": "r²SCAN+U", "program": "our DFT code", "energy_above_hull_meV_per_atom": 79, "magnetic_order": "antiferromagnetic"}, "notes_on_the_results": {"notes": ["The remaining notes are on the crystal's structure and ground state.", "The crystal's relaxation began in space group Cm with 13 atoms in the primitive cell, and ended within 0.03 Å of the higher symmetry of space group C2/m.", "Another structure of this formula, one from the Materials Project in space group C2/m too but 25% larger in volume, lies 41 meV per atom below the crystal.", "The electrons with a U may settle in several states, and this is the lowest that a search found in this cell."]}, "run_times": {"this_property": ["Our DFT code, r²SCAN+U single point with density of states, 2 runs (13 atoms, 11×11×11 k-mesh, 20×20×20 k-mesh for the density of states, spin-polarised): 10 to 11 min each on 16 vCPUs (AMD EPYC).", "Of these, the runs added for the analysis of the shells (methods run: r²SCAN+U) used 2.9 vCPU-hours.", "Of these, the runs added for the analysis of the band edges (methods run: r²SCAN+U) used 2.8 vCPU-hours.", "A calculation may also rest on runs that weren't added for it."]}}